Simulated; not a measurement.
{"formula": "WNi2Rh2", "space_group": "C2/m", "property": "optical response and colour of a metal", "method": {"name": "r²SCAN", "program": "dft", "known_error": "In our tests on 21 metals, its reflectance near 633 nm missed the measured one by 4 percentage points in the median, but by 19 to 28 in copper, TiN and AuAl₂, and in an earlier test by 38 in VN."}, "notes": ["The spectrum is that of independent particles, without local fields or spin–orbit coupling. The free electrons' damping isn't calculated, but taken as 0.1 eV. The transitions between bands are smeared by 0.1 eV, and their lifetimes, which would smooth peaks and dips, are left out.", "A reflectance is a flat surface's at normal incidence, and the colour is that of its mirror reflection in daylight. They and ε are means over polarisations. The film is free-standing and has that mean ε, and the sunlight is AM1.5G. The sphere is far smaller than the wavelength, and a value for a range is a mean over photon energy. The dip is the lowest clear local minimum from 390 to 750 nm, and its place is only rough.", "These are the figures of the magnetic order that is given, and can change much with that order. The plasma energy and colour can be far off if the moments are false.", "The lowest plasmon is taken as the first energy at which ε₁ rises through zero with an ε₂ under 2, or under 5 if that zero is sharp."], "caution": "The crystal's structure or ground state is in some doubt; see the notes after the results.", "structure": {"cell": {"a": 8.327, "b": 3.677, "c": 5.848, "beta": 134.12}, "sites": [["W", "2a", 0, 0, 0], ["Ni", "4i", 0.2029, 0, 0.8118], ["Rh", "4i", 0.4046, 0, 0.6052]], "relaxed_in": "r²SCAN", "starting_structure": "a calculated one from the Alexandria database"}, "values": {"unscreened_plasma_energy_of_free_electrons_eV": 4.07, "least_unscreened_plasma_energy_over_polarisations_eV": 3.89, "polarisation_of_plasmon_and_onset": "none, as they are those of the mean ε", "lowest_plasmon_eV": null, "interband_onset_eV": null, "reflectance_percent": {"450 nm": 64, "550 nm": 62, "633 nm": 63, "650 nm": 63}, "permittivity_at_633_nm": {"ε1": -1.4, "ε2": 37}, "dip_in_reflectance": {"wavelength_nm": 500, "reflectance_percent": 62}, "interband_ε2": {"0.5 eV": 117, "0.75 eV": 76, "1 eV": 55, "1.25 eV": 44, "1.5 eV": 39, "2 eV": 36, "3 eV": 28, "5 eV": 8.6}, "plasmonic_quality_−ε1/ε2_at_633_nm": 0.04, "colour_CIELAB": {"L*": 83, "a*": 1, "b*": -1, "C*": 2}, "sunlight_absorbed_by_an_opaque_piece_percent": 34, "daylight_through_a_10_nm_film_percent": 12, "width_of_hyperbolic_range_eV": 0.0, "absorption_of_a_small_sphere_in_water_um2_per_um3": {"400 to 700 nm": 8.0, "700 to 1350 nm": 3.3}, "mean_interband_ε2_from_800_to_2500_nm": 61}, "ground_state": {"method": "r²SCAN", "program": "dft", "energy_above_hull_meV_per_atom": 93, "magnetic_order": "ferromagnetic"}, "notes_on_the_results": {"notes": ["The free electrons' plasma energy is 4.07 eV (4.3 at 7° from a, 4.0 along b and 3.9 nearly perpendicular to the ab plane). The mean ε₁ first rises through zero at 1.41 eV, but with an ε₂ of 40 that is too damped to count as a plasmon. The mean ε has no plasmon up to 24 eV.", "The mean ε₂ of the transitions between bands is already over 1 at 0.3 eV, the lowest energy that is looked at, so no onset is given.", "At 633 nm, by axis, ε is −5.7 + 41i along a, −2.2 + 38i along b and 3.7 + 31i perpendicular to the ab plane. Depending on the polarisation, the reflectance runs from 59 to 67%, a contrast of 8 points.", "The absorption of a small sphere of it in water has no strong, clear peak between 0.5 and 5 eV, but rises to 55 μm² per μm³ by 5 eV. The sphere's plasmon needs ε₁ near −3.5 and a small ε₂.", "From 1.23 eV to 2.78 eV, ε₁ is negative for one polarisation and positive for another. But to count as hyperbolic it has to be larger in size than ε₂ in both, and no such range is 0.05 eV wide. Within that stretch it comes nearest at 2.52 eV, where ε is −9.3 + 30i along a and 6.3 + 32i perpendicular to the ab plane.", "The remaining notes are on the crystal's structure and ground state.", "DFT often gives a metal weak moments that the real one lacks, so this one's may not be real."]}, "run_times": {"this_property": ["r²SCAN single point with independent-particle optics (5 atoms, 1,296 k-points, 324-point k-mesh for the optics, 90 bands, k·p interpolation between the k-points, spin-polarised): 73 s on 16 vCPUs (Intel Xeon)."]}}